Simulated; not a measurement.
{"step": "IrF6* + AlI2* → IrF5* + AlFI2*", "face": "IrAl(110)", "about": "Part of a network of reactions for the thermal atomic layer deposition of IrAl on itself. The slab was cut from the crystal at rev-vdW-DF2's lattice (a = 3.006 Å), and is 6.5 Å thick, with its lowest 50% of atoms held and Al and Ir outermost. In rev-vdW-DF2 it had the lowest surface energy, by only 1 to 3%, of 8 endings of 5 low-index faces that aren't polar, each in its smallest cell, at chemical potentials midway between those of the film's equilibria with its two neighbouring solids. In rev-vdW-DF2's tests of this slab with Cl, CO and an adatom, a finer k-mesh than the energies' moved an energy of adsorption by up to 0.04 eV (2.2%), a wider cell (where the site was the same) by 0.02 eV (1.0%), and more held layers by 0.08 eV (4.1%), where the percentages are of those energies' mean size.", "method": "Plane-wave PAW DFT in our DFT code. rev-vdW-DF2 made the structures and vibrations, from starts that learned potentials proposed, and r²SCAN+rVV10, optB88-vdW and RPBE are single points on those structures. optB88-vdW is close kin to rev-vdW-DF2, so their agreement shows little, and RPBE has no dispersion, so it binds large fragments too weakly. A star marks what is adsorbed. Each fragment is alone in its cell on a clean face, where a film that grows is crowded and rough. Energies are electronic, with no zero-point energy unless they say so. The slab is Al32Ir32, with its lowest 32 atoms held, in a cell of 1.02 nm² by 25 Å, with a dipole correction. Its k-mesh is 2×2 shifted for structures and 3×3 for energies, which are extrapolated from a Gaussian smearing of 0.2 eV. Each energy had a search for lower electronic states. rev-vdW-DF2's also tested for a magnet, and the other methods have spin only where it found one. Reactants and products are each at their lowest found, and apart, from runs that aren't among those timed here. For a metal complex that any cycle doses, a whole silane, H2, O2, O3 and N2O, that is only among the forms in which it lands from the gas.", "search": "The learned potential PET-MAD began 36 scans and 80 guesses with the bonds half made, and refined the lowest.", "known_errors": ["Against 9 binding energies of H, O and small molecules on Ru, Rh and Ir, derived from measurements, the mean absolute error was 0.33 eV (29% of the mean size) in rev-vdW-DF2, 0.49 (43%) in r²SCAN+rVV10, 0.33 (29%) in optB88-vdW and 0.29 (25%) in RPBE. In rev-vdW-DF2, all of them were too strong. RPBE's error is mostly that of NH₃ and two alkanes, which it binds too weakly or not at all. In rev-vdW-DF2, 7 differences between them of over 0.2 eV (0.61 on average) were 25% off, and 100% had the right sign. So rev-vdW-DF2 missed our pass mark (0.2 eV and 25%, with differences under 50% off and 85% right in sign). Trends between faces are barely tested. No measured case had a halogen, a precursor or a large ligand, or was on Mo or a compound.", "In all 26 whole reactions that were checked against tabulated enthalpies (of metal halides, carbonyls and RuO₄), all four methods put the way from the gaseous precursor to the film too far uphill, by a mean 1.6 to 1.9 eV a molecule (47% to 57% of the mean size). Their spread doesn't show this error, and how it's shared among the steps is unknown.", "A random 162 steps were searched again on PET-MAD alone, about three times as hard and from another seed. In rev-vdW-DF2 its top was over 0.1 eV lower (about 14% of a typical barrier) in 24, and that much higher in 11. Only 10 of the lower ones were converged saddles that lead to the products, and those were at most 0.5 eV lower.", "As a test of the program alone, VASP made r²SCAN+rVV10 single points on the same structures for 1099 steps of smaller fragments without spin. Its barriers differed from our DFT code's by a mean 0.004 eV (0.6% of their mean size), and by at most 0.03."], "outcome": "Its barrier is unknown, which doesn't show that the step is slow. The search with the potential found no path from these reactants to these products.", "reaction_energy_eV": {"rev-vdW-DF2": -3.46, "r²SCAN+rVV10": -3.42, "optB88-vdW": -3.33, "RPBE": -3.45, "range": "0.13 eV, 4% of their mean size (0.13 eV without RPBE)", "signs": "agree"}, "notes": ["IrF6* is taken as it lands from the gas, with no full bond from its Ir to the slab. A form with one may be much lower, and may be the one in which it lands on another face."], "doubts": ["Some of these results are doubtful; see the notes after them."], "notes_on_the_results": {"doubts": ["IrF6* moves an atom of the slab by 1.48 Å, so it doesn't simply lie on the face as that was cut."]}, "run_times": ["a search for a fragment's poses with the learned potential PET-MAD (119 atoms): 1,609 s on 16 vCPUs (AMD EPYC).", "a search for a step's saddles with the learned potential PET-MAD (122 atoms): 1,457 s on 16 vCPUs (AMD EPYC)."]}